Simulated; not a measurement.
{"formula": "CsPdI2Br6", "space_group": "C2", "property": "orbital make-up of the electronic states", "method": {"name": "r²SCAN+rVV10, with Löwdin's projections of the states", "program": "our DFT code", "known_error": "In our tests on 61 crystals, our DFT code and VASP agreed within 0.05 eV on a centre and 1 point on a share nine times in ten, but another choice of orbitals often changes a share by 10 to 60% of itself, and typically moves a centre by 0.1 eV, or by 0.3 for an early metal's d and 0.7 for a metal's p."}, "notes": ["Our DFT code projects the states on free atoms' orbitals, made orthogonal by Löwdin's method, and our own script averages over energy, so counts and shares are approximate.", "A shell's centre is the mean energy of the middle 80% of its filled states, over all its element's atoms, and its marks are the means around their 10% and 90% points. Its count includes its share of the bonds, so a formally empty shell has one too.", "Energies are from the valence-band top, and states are counted down to −12 eV, or −17 for Cs 5p, I 5p and Br 4p. A shell may have gaps between its marks, so its centre is a mean and needn't be a level. Weight in a distant band can pull a mark far out, and the centre too.", "The shares of the highest filled and the lowest empty state are means over any states that are degenerate with them. Those within 0.3 eV can differ, since a flatter band nearby can outweigh that state.", "The rest of the states lies in shells that aren't named, such as most elements' outer s, or in no orbital, as between the atoms. Most metals' empty p shells aren't projected on, so their neighbours' counts and shares take in part of that weight.", "The empty d shell of Cs isn't projected on, so the other atoms' shares take in part of that weight.", "These states are calculated without spin–orbit coupling, which would split Br 4p, Cs 5p and I 5p.", "The remaining notes are on the crystal's structure and ground state.", "Without a U, the gap in r²SCAN+rVV10 of a compound with moments on an open d shell can be several times too narrow.", "r²SCAN+rVV10 can choose the wrong magnetic order, or give one to a crystal that really has none."], "caution": "The crystal's structure or ground state is in some doubt; see the notes after the results.", "values": {"filled_shells": {"Cs 5p": {"electrons_per_atom": 6.0, "centre_eV": -7.59, "lower_mark_eV": -7.6, "upper_mark_eV": -7.5}, "Pd 4d": {"electrons_per_atom": 8.7, "centre_eV": -3.08, "lower_mark_eV": -4.7, "upper_mark_eV": -0.9}, "I 5p": {"electrons_per_atom": 4.8, "centre_eV": -1.92, "lower_mark_eV": -5.0, "upper_mark_eV": -0.5}, "Br 4p": {"electrons_per_atom": 5.3, "centre_eV": -2.34, "lower_mark_eV": -4.7, "upper_mark_eV": -0.7}}, "shares_within_0.3_eV_of_the_valence_band_top_percent": {"Br 4p": 55, "Pd 4d": 22, "I 5p": 21, "the rest": 2}, "shares_within_0.3_eV_of_the_conduction_band_bottom_percent": {"Br 4p": 51, "Pd 4d": 38, "I 5p": 8, "the rest": 4}, "shares_of_the_highest_filled_state_percent": {"Br 4p": 55, "I 5p": 24, "Pd 4d": 20, "the rest": 2}, "shares_of_the_lowest_empty_state_percent": {"Br 4p": 49, "Pd 4d": 39, "I 5p": 9, "the rest": 3}}, "structure": {"cell": {"a": 11.67, "b": 11.123, "c": 8.231, "beta": 129.95}, "sites": [["Cs", "2a", 0, 0, 0], ["Pd", "2b", 0, 0.5286, 0.5], ["I", "4c", 0.2329, 0.8706, 0.6708], ["Br", "4c", 0.1425, 0.3684, 0.7621], ["Br", "4c", 0.1544, 0.6799, 0.7981], ["Br", "4c", 0.1986, 0.5666, 0.4312]], "relaxed_in": "r²SCAN+rVV10", "starting_structure": "a calculated one from the Alexandria database"}, "ground_state": {"method": "r²SCAN+rVV10", "program": "our DFT code", "energy_above_hull_meV_per_atom": 104, "magnetic_order": "antiferromagnetic"}, "notes_on_the_results": {"notes": ["The highest energy at which Cs 5p holds most of the states is −7.51 eV, and the next band begins 2.05 eV above that.", "The remaining notes are on the crystal's structure and ground state.", "The crystal's relaxation began in space group P1 with 10 atoms in the primitive cell, and ended within 0.03 Å of the higher symmetry of space group C2.", "Started from a learned potential's guess instead, DFT relaxes the crystal into another form, with space group P1 and 37.25 Å³ per atom, which is 7 meV per atom lower, and which the energy above the hull doesn't count.", "The spins lie 8.0 Å or more apart and hardly couple, so they would be paramagnetic at all but the lowest temperatures."]}, "run_times": {"this_property": ["Our DFT code, r²SCAN+rVV10 single point with density of states (20 atoms, 48 k-points, 245-point k-mesh for the density of states, spin-polarised): 19 min on 16 vCPUs (Intel Xeon)."]}}